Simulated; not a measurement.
{"formula": "Y4Ga6Al7", "space_group": "Im-3m", "property": "electric field gradients and quadrupole couplings", "method": {"name": "r²SCAN", "program": "dft", "known_error": "In our tests on 74 crystals, 83 quadrupole couplings of various elements lay typically 10% from the measured ones, and within 25% four times in five, though small ones can be far off."}, "notes": ["The gradients are for atoms at rest. Vzz is the tensor's principal value of largest size. A coupling is the size of eQVzz/h, for the isotope's tabulated quadrupole moment Q (Stone, IAEA, INDC(NDS)-0833, 2021). A site's number counts its element's sites in the structure's order."], "caution": "Some of these results are doubtful; see the notes after them.", "structure": {"cell": {"a": 8.647}, "sites": [["Y", "8c", 0.25, 0.25, 0.25], ["Ga", "12e", 0.31, 0, 0], ["Al", "2a", 0, 0, 0], ["Al", "12d", 0.25, 0, 0.5]], "relaxed_in": "r²SCAN", "starting_structure": "a calculated one from the Alexandria database"}, "values": {"sites": {"Y": {"Vzz_1e21_V_per_m2": 5.8, "asymmetry": 0.0}, "Ga": {"Vzz_1e21_V_per_m2": 2.86, "asymmetry": 0.0, "isotope": "69Ga", "quadrupole_coupling_size_MHz": 11.8, "highest_NQR_line_MHz": 5.91}, "Al1": {"Vzz_1e21_V_per_m2": 0.0}, "Al2": {"Vzz_1e21_V_per_m2": 1.69, "asymmetry": 0.0, "Vzz_axis": "along ⟨100⟩", "isotope": "27Al", "quadrupole_coupling_size_MHz": 6.0, "highest_NQR_line_MHz": 1.8}}}, "ground_state": {"method": "r²SCAN", "program": "dft", "energy_above_hull_meV_per_atom": 30, "magnetic_order": "none"}, "notes_on_the_results": {"notes": ["By Löwdin's projections, Al2's p orbital along the axis of Vzz holds 0.60 electrons, and the two across it 0.75 each on average. These counts move charge from anions to cations, so they compare only between sites with like neighbours, and to about 0.03 electron. In our tests an imbalance of under 0.2 electron followed the gradient poorly.", "At Y and Ga, a coarser mesh of k-points may change the gradient by up to a quarter, or by 0.04 × 10²¹ V/m² where it is small."]}, "run_times": {"this_property": ["r²SCAN single point with electric field gradients (17 atoms, 9×9×9 k-mesh): 7 s on 16 vCPUs (AMD EPYC).", "r²SCAN single point with electric field gradients (17 atoms, 7×7×7 k-mesh): 8 s on 4 vCPUs (AMD EPYC).", "r²SCAN single point (17 atoms, 7×7×7 k-mesh): 16 s on 4 vCPUs (AMD EPYC).", "Together these used 3.5 vCPU-minutes."]}}